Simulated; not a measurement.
{"formula": "IrOF2", "space_group": "Pca2_1", "property": "plasma frequency and Fermi velocity", "method": {"name": "r²SCAN+rVV10", "program": "The DFT code and BoltzTraP2 26.3.1", "known_error": "In our tests on 28 metals, its plasma frequencies missed the measured ones by 13% in the median and were mostly too high, most of all in the magnets Fe and FeSn, at 1.7 and 2.6 times the measured."}, "notes": ["BoltzTraP2 interpolated the bands from 490 irreducible k-points. The sums over the Fermi surface are at 300 K, without spin–orbit coupling. The plasma frequency is Drude's, unscreened. All electrons are taken to have one mean free path λ, which isn't calculated. Correlations that make electrons heavier are left out.", "These are the figures of the magnetic order that is given, and can change much with that order.", "The remaining notes are on the crystal's structure and ground state.", "Without a U, r²SCAN+rVV10 can turn an insulating oxide or halide with moments into a metal.", "The magnetic orders were compared without spin–orbit coupling, which is strong on Ir, and can change which is lowest.", "r²SCAN+rVV10 can give a metal moments that are too large, or that the real one lacks, and can choose the wrong order."], "caution": "Some of these results are doubtful; see the notes after them.", "structure": {"cell": {"a": 4.922, "b": 7.425, "c": 4.924}, "sites": [["Ir", "4a", 0.0098, 0.1593, 0], ["O", "4a", 0.1529, 0.0684, 0.3488], ["F", "4a", 0.1429, 0.3832, 0.1148], ["F", "4a", 0.1581, 0.7425, 0.1581]], "relaxed_in": "r²SCAN+rVV10", "starting_structure": "a calculated one from the Open Quantum Materials Database"}, "values": {"plasma_frequency_eV": 0.97, "rms_fermi_velocity_1e5_m_per_s": 0.97, "resistivity_times_mean_free_path_1e-16_ohm_m2": 65.4, "lowest_plasma_frequency_eV": 0.19, "highest_plasma_frequency_eV": 1.24, "resistivity_times_mean_free_path_along_best_axis_1e-16_ohm_m2": 42.0, "resistivity_times_mean_free_path_along_worst_axis_1e-16_ohm_m2": 730, "spin_polarisation_of_current_percent": -47}, "ground_state": {"method": "r²SCAN+rVV10", "program": "dft", "energy_above_hull_meV_per_atom": 43, "magnetic_order": "ferromagnetic", "kind_of_order_is_decided_in_this_method": false}, "notes_on_the_results": {"notes": ["The plasma frequency is 1.24 eV along a, 1.12 along c and 0.19 along b, with a root mean square of 0.97.", "The resistivity times λ is 42.0 × 10⁻¹⁶ Ω m² along a, 48.3 along c and 730 along b, with a harmonic mean of 65.4.", "The mean plasma frequency is 0.50 eV for the majority spin and 0.83 eV for the minority spin, which add in squares. In these sums the two spins have 0.36 and 0.08 states per eV and atom, with root-mean-square velocities of 0.55 and 1.99 × 10⁵ m/s. With one relaxation time, the current's spin polarisation is 47%, in favour of the minority spin.", "A plasma frequency under 0.2 eV may be mostly the k-mesh's noise.", "The remaining notes are on the crystal's structure and ground state.", "The magnetic order is undecided, since the lowest states are too close to rank with confidence.", "Spin–orbit coupling takes the ground state's density of states at the Fermi level from 0.37 to 0.24 per eV per atom."]}, "run_times": {"this_property": ["r²SCAN+rVV10 single point with band energies, 5 runs (16 atoms, 480 k-points, spin-polarised): from 35 s (bands at 80 k-points) to 82 s (bands at 490 k-points) on 16 vCPUs (AMD EPYC), summing to 5.3 min.", "BoltzTraP2, band interpolation and Boltzmann transport, 3 runs (16 atoms, 10 bands): from 6 s (80 irreducible k-points) to 7 s (490 irreducible k-points) on 4 vCPUs (AMD EPYC), summing to 20 s.", "Together these used 86 vCPU-minutes."]}}